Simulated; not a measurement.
{"material": "amorphous Be₀.₉Hf₀.₁O₁.₁ on Si", "family": "amorphous insulators on silicon, germanium and other cubic channels", "design": {"channel": "Si", "host": "Be", "guest": "Hf", "share": 0.1, "nitrogen": 0}, "what": "one periodic stack of amorphous Be₀.₉Hf₀.₁O₁.₁ and Si(001), with two interfaces", "formula": "Be67Hf7O97Si88", "method": "A stack is periodic, with two abrupt interfaces on Si(001), and has no native oxide, interlayer, hydrogen or fixed charge. The insulator has just enough extra anions to take the electrons of the faces' cut bonds. The insulator was melted and quenched between the faces by the learned potential PET-MAD, with every mass set to 25 u, under restraints that keep the channel whole, its back bonds free of anions, the anions apart and the film unpolarised. Then r²SCAN relaxed it for up to about eight steps at one k-point, with the channel's inner planes held, and lined up the two sides by the potentials at their atoms. The insulator's edges are medians over 6 cells of the glass alone, which PET-MAD quenched and r²SCAN relaxed. They are from PBE0 with 1/ε∞ of exact exchange, in one snapshot of PET-MAD's zero-point and 300 K vibrations. The channel's edges are HSE06's at r²SCAN's lattice, with the valence edge raised as spin–orbit coupling raises r²SCAN's. The code is our DFT code, but for the channel's lattice and spin–orbit shift and the glass's ε∞, which are VASP's.", "check_against_measurements": {"summary": "This method failed its check, against internal photoemission from one group on 12 channels and photoemission from seven groups on silicon. Between channels, a change in the insulator's conduction edge over the channel's valence edge was 0.68 eV off (root mean square), where 0.5 was allowed and predicting no change gives 0.70. A change of insulator was 0.69 eV off for electrons, against 0.64, and 0.87 for holes, against 0.92. Without silica, both were about twice as far off as predicting no change. Against internal photoemission, the conduction edges of insulators other than silica lay 0.5 eV too low on silicon, on average, and 0.5 eV too high on germanium. Barriers for holes were 0.7 eV too high on average, and Al₂O₃'s and HfO₂'s on silicon 0.9 to 2.3 eV too high. Nine of the alloy channels weren't compared, SiGe among them. The channel's gap, which the barrier for electrons subtracts, is unchecked, as are the density, the permittivity and the bonds.", "properties": {}}, "caveats": ["The potential feels no long-range field, and it sets where the ions near the interface end up, and so the interface's dipole. Melting eight pairs again in r²SCAN moved their mean barriers by up to 0.7 eV, and the standard errors leave that out.", "A stack has a gap if r²SCAN gives it over 0.3 eV at its one k-point. The others are averaged in, and the mean is unsound if they are the majority.", "By our own rule, a cell is partly crystallised if its cations' strongest Bragg peak is over half a perfect crystal's. Glassy ones have 0.15 to 0.4 of it, and some lie between.", "The hybrid's gaps of these glasses can miss those of real films by about 2 eV either way. Silica's is 9.9 eV against a measured 8.9 (Afanas'ev and Stesmans, 2000)."], "this_stack": {"electron_barrier_ev": 2.682, "hole_barrier_ev": 3.864, "r2scan_gap_at_one_k_point_ev": 1.215}, "mean_of_all_stacks": {"electron_barrier_ev": 2.727, "hole_barrier_ev": 3.819, "percent_with_a_gap": 80.0}, "partly_crystallised": false, "strongest_bragg_peak_of_the_cations": 0.134, "mean_atom_of_the_channel_faces": {"bonds_to_insulator_anions": 2.0, "bonds_to_insulator_cations": 0.0, "bonds_along_the_face": 0.0, "share_with_under_four_bonds": 0.0}, "largest_force_left_ev_angstrom": 0.088, "quench_ps": 14.4, "structure_from_learned_potential": {"lattice_angstrom": [[10.88, 0.0, 0.0], [0.0, 10.88, 0.0], [0.0, 0.0, 29.514]], "sites_fractional": [["Si", 0.9718, 0.9785, 0.4612], ["Si", 0.2674, 0.2621, 0.457], ["Si", 0.0309, 0.523, 0.4639], ["Si", 0.2329, 0.7345, 0.4604], ["Si", 0.5292, 0.0344, 0.4551], ["Si", 0.74, 0.2324, 0.4609], ["Si", 0.4718, 0.4769, 0.4668], ["Si", 0.7701, 0.7688, 0.4593], ["Si", 0.1252, 0.3772, 0.4153], ["Si", 0.379, 0.1287, 0.4108], ["Si", 0.1228, 0.8766, 0.4164], ["Si", 0.3761, 0.6228, 0.4167], ["Si", 0.6269, 0.3805, 0.4196], ["Si", 0.8732, 0.1223, 0.4136], ["Si", 0.6301, 0.8787, 0.4136], ["Si", 0.8815, 0.6243, 0.4171], ["Si", 0.0002, 0.2504, 0.3696], ["Si", 0.2496, 0.999, 0.3692], ["Si", 0.0017, 0.7502, 0.369], ["Si", 0.251, 0.501, 0.3687], ["Si", 0.5051, 0.2585, 0.3685], ["Si", 0.7517, 0.0002, 0.3666], ["Si", 0.5006, 0.75, 0.3701], ["Si", 0.7515, 0.5014, 0.3712], ["Si", 0.125, 0.125, 0.3225], ["Si", 0.375, 0.375, 0.3225], ["Si", 0.125, 0.625, 0.3225], ["Si", 0.375, 0.875, 0.3225], ["Si", 0.625, 0.125, 0.3225], ["Si", 0.875, 0.375, 0.3225], ["Si", 0.625, 0.625, 0.3225], ["Si", 0.875, 0.875, 0.3225], ["Si", 0.0, 0.0, 0.2765], ["Si", 0.25, 0.25, 0.2765], ["Si", 0.0, 0.5, 0.2765], ["Si", 0.25, 0.75, 0.2765], ["Si", 0.5, 0.0, 0.2765], ["Si", 0.75, 0.25, 0.2765], ["Si", 0.5, 0.5, 0.2765], ["Si", 0.75, 0.75, 0.2765], ["Si", 0.125, 0.375, 0.2304], ["Si", 0.375, 0.125, 0.2304], ["Si", 0.125, 0.875, 0.2304], ["Si", 0.375, 0.625, 0.2304], ["Si", 0.625, 0.375, 0.2304], ["Si", 0.875, 0.125, 0.2304], ["Si", 0.625, 0.875, 0.2304], ["Si", 0.875, 0.625, 0.2304], ["Si", 0.0, 0.25, 0.1843], ["Si", 0.25, 0.0, 0.1843], ["Si", 0.0, 0.75, 0.1843], ["Si", 0.25, 0.5, 0.1843], ["Si", 0.5, 0.25, 0.1843], ["Si", 0.75, 0.0, 0.1843], ["Si", 0.5, 0.75, 0.1843], ["Si", 0.75, 0.5, 0.1843], ["Si", 0.125, 0.125, 0.1382], ["Si", 0.375, 0.375, 0.1382], ["Si", 0.125, 0.625, 0.1382], ["Si", 0.375, 0.875, 0.1382], ["Si", 0.625, 0.125, 0.1382], ["Si", 0.875, 0.375, 0.1382], ["Si", 0.625, 0.625, 0.1382], ["Si", 0.875, 0.875, 0.1382], ["Si", 0.0005, 0.0023, 0.0915], ["Si", 0.2421, 0.2567, 0.0923], ["Si", 0.0014, 0.504, 0.0899], ["Si", 0.2458, 0.7498, 0.0914], ["Si", 0.5044, 0.0005, 0.0932], ["Si", 0.7508, 0.2437, 0.0899], ["Si", 0.5092, 0.4936, 0.0921], ["Si", 0.753, 0.7456, 0.0912], ["Si", 0.1267, 0.3841, 0.0413], ["Si", 0.3735, 0.1294, 0.0522], ["Si", 0.116, 0.8748, 0.044], ["Si", 0.3827, 0.6231, 0.0501], ["Si", 0.6285, 0.3662, 0.0418], ["Si", 0.8814, 0.1236, 0.0417], ["Si", 0.6344, 0.878, 0.0467], ["Si", 0.8744, 0.6236, 0.0416], ["Si", 0.983, 0.2751, 0.9955], ["Si", 0.2709, 0.9869, 0.0077], ["Si", 0.9795, 0.7674, 0.9933], ["Si", 0.2882, 0.4877, 0.9993], ["Si", 0.4716, 0.2595, 0.0002], ["Si", 0.7755, 0.9732, 0.9965], ["Si", 0.4826, 0.7737, 0.0073], ["Si", 0.7668, 0.4779, 0.995], ["Be", 0.4057, 0.859, 0.934], ["Be", 0.0434, 0.9723, 0.8545], ["O", 0.4145, 0.2832, 0.7458], ["Be", 0.6495, 0.2657, 0.6497], ["Be", 0.1845, 0.8138, 0.7999], ["Be", 0.9827, 0.6155, 0.7054], ["Be", 0.5234, 0.8792, 0.5904], ["Be", 0.7766, 0.0695, 0.9002], ["O", 0.2307, 0.2384, 0.8092], ["Be", 0.8901, 0.3205, 0.5442], ["Be", 0.0288, 0.9502, 0.7648], ["Be", 0.6866, 0.3858, 0.5974], ["Be", 0.276, 0.9296, 0.7202], ["O", 0.1913, 0.2446, 0.6324], ["O", 0.0893, 0.8302, 0.8445], ["O", 0.7641, 0.4274, 0.8247], ["Be", 0.3696, 0.1033, 0.9287], ["O", 0.8183, 0.4054, 0.5781], ["Be", 0.0341, 0.6947, 0.854], ["O", 0.8929, 0.0248, 0.6604], ["O", 0.8935, 0.5573, 0.6663], ["O", 0.2764, 0.5757, 0.9545], ["Be", 0.549, 0.218, 0.7458], ["Be", 0.1534, 0.1173, 0.9259], ["Be", 0.5768, 0.0719, 0.9299], ["O", 0.4864, 0.013, 0.5968], ["Be", 0.7883, 0.5652, 0.709], ["O", 0.5464, 0.484, 0.7741], ["Be", 0.554, 0.6192, 0.7857], ["Be", 0.9412, 0.7437, 0.5831], ["O", 0.4307, 0.0964, 0.8281], ["O", 0.1924, 0.2484, 0.7198], ["Be", 0.0476, 0.2605, 0.6112], ["Hf", 0.6906, 0.262, 0.8518], ["O", 0.757, 0.3589, 0.6539], ["Be", 0.6724, 0.4128, 0.7793], ["Be", 0.6544, 0.8165, 0.8132], ["Be", 0.7223, 0.1431, 0.7618], ["Be", 0.7699, 0.6648, 0.8479], ["O", 0.3813, 0.1642, 0.6639], ["O", 0.2876, 0.1826, 0.8951], ["O", 0.0043, 0.4727, 0.5153], ["Be", 0.3611, 0.5095, 0.6639], ["O", 0.807, 0.1898, 0.7208], ["O", 0.9922, 0.0247, 0.8074], ["O", 0.7888, 0.1074, 0.8071], ["Be", 0.8938, 0.1544, 0.6819], ["O", 0.8368, 0.947, 0.8797], ["Be", 0.5772, 0.5766, 0.652], ["Be", 0.4213, 0.8568, 0.5107], ["Be", 0.8763, 0.9235, 0.6252], ["Be", 0.2775, 0.2549, 0.7615], ["O", 0.448, 0.7048, 0.7635], ["O", 0.2497, 0.0522, 0.9587], ["Be", 0.8326, 0.9736, 0.8249], ["Be", 0.4522, 0.445, 0.883], ["O", 0.8178, 0.6744, 0.5893], ["O", 0.2734, 0.412, 0.5542], ["O", 0.1591, 0.8974, 0.7551], ["Be", 0.0976, 0.1486, 0.5347], ["Be", 0.1898, 0.5038, 0.858], ["Be", 0.5247, 0.9567, 0.7234], ["O", 0.45, 0.6178, 0.6712], ["O", 0.1832, 0.6777, 0.7705], ["Be", 0.8148, 0.6683, 0.6445], ["Be", 0.5129, 0.0119, 0.8603], ["O", 0.8753, 0.6487, 0.7449], ["O", 0.5488, 0.3448, 0.8744], ["Hf", 0.2987, 0.0318, 0.6139], ["O", 0.2963, 0.7846, 0.6986], ["O", 0.2154, 0.2114, 0.5066], ["O", 0.6322, 0.0923, 0.8798], ["Be", 0.4207, 0.8344, 0.7938], ["Be", 0.6253, 0.6252, 0.9205], ["Be", 0.2281, 0.3122, 0.8866], ["Be", 0.2986, 0.276, 0.5436], ["O", 0.863, 0.8597, 0.9705], ["Be", 0.8723, 0.4308, 0.6282], ["O", 0.0489, 0.2107, 0.9525], ["Be", 0.2402, 0.1576, 0.6824], ["O", 0.2262, 0.0115, 0.6778], ["Be", 0.0386, 0.9718, 0.5579], ["Be", 0.7522, 0.3216, 0.7069], ["Be", 0.4463, 0.7394, 0.7048], ["O", 0.0743, 0.7209, 0.6884], ["O", 0.6302, 0.1334, 0.4747], ["Be", 0.3989, 0.6481, 0.9269], ["O", 0.0092, 0.2402, 0.5608], ["O", 0.4573, 0.9803, 0.4977], ["O", 0.6033, 0.5182, 0.6034], ["O", 0.4832, 0.5327, 0.519], ["O", 0.9801, 0.2533, 0.6623], ["Be", 0.3174, 0.1669, 0.8418], ["O", 0.3772, 0.8822, 0.9921], ["O", 0.5568, 0.842, 0.6971], ["Be", 0.4841, 0.0248, 0.7879], ["O", 0.1544, 0.6345, 0.876], ["O", 0.9134, 0.6303, 0.8375], ["Be", 0.3379, 0.2735, 0.6275], ["O", 0.6936, 0.5424, 0.9554], ["O", 0.2962, 0.6226, 0.576], ["Hf", 0.1177, 0.5117, 0.5667], ["O", 0.3033, 0.429, 0.8747], ["Hf", 0.1097, 0.3766, 0.6814], ["O", 0.6164, 0.7945, 0.6131], ["O", 0.3763, 0.3591, 0.4739], ["Be", 0.163, 0.5265, 0.7681], ["O", 0.0879, 0.31, 0.8765], ["O", 0.5057, 0.7416, 0.9533], ["O", 0.4556, 0.9821, 0.9119], ["O", 0.3068, 0.4971, 0.757], ["Hf", 0.6429, 0.6653, 0.564], ["Be", 0.9926, 0.2069, 0.8979], ["O", 0.8758, 0.3766, 0.9812], ["O", 0.8735, 0.8702, 0.476], ["O", 0.732, 0.7192, 0.8959], ["O", 0.2916, 0.8452, 0.6026], ["O", 0.022, 0.0327, 0.5092], ["O", 0.6547, 0.6741, 0.8141], ["O", 0.0656, 0.0672, 0.8902], ["O", 0.6431, 0.2671, 0.7822], ["Hf", 0.2073, 0.7094, 0.6412], ["O", 0.0598, 0.716, 0.9524], ["O", 0.7739, 0.4404, 0.7384], ["Be", 0.8785, 0.9131, 0.6924], ["O", 0.819, 0.281, 0.5017], ["Be", 0.1627, 0.7647, 0.7275], ["O", 0.1116, 0.4693, 0.8136], ["O", 0.54, 0.9019, 0.8186], ["O", 0.611, 0.2504, 0.6008], ["Be", 0.3228, 0.6357, 0.7657], ["O", 0.9715, 0.2892, 0.7971], ["O", 0.8425, 0.2004, 0.8912], ["O", 0.4801, 0.7866, 0.5508], ["O", 0.1519, 0.0462, 0.5734], ["O", 0.1374, 0.6271, 0.4795], ["Hf", 0.9169, 0.4767, 0.7923], ["O", 0.3749, 0.2058, 0.5788], ["Be", 0.1821, 0.6705, 0.9305], ["Be", 0.8578, 0.785, 0.7637], ["O", 0.5847, 0.07, 0.7491], ["O", 0.4891, 0.1693, 0.956], ["O", 0.0346, 0.4214, 0.6156], ["O", 0.3097, 0.81, 0.8247], ["O", 0.3773, 0.3712, 0.9847], ["Be", 0.3706, 0.517, 0.5522], ["O", 0.817, 0.8193, 0.6588], ["O", 0.9269, 0.8894, 0.7379], ["Be", 0.4476, 0.2794, 0.6882], ["O", 0.9466, 0.8873, 0.5823], ["Be", 0.802, 0.8352, 0.9087], ["O", 0.4007, 0.3813, 0.6545], ["Be", 0.6606, 0.7897, 0.665], ["Be", 0.4266, 0.4225, 0.7615], ["Be", 0.9244, 0.1563, 0.8016], ["O", 0.7079, 0.0322, 0.9524], ["Be", 0.101, 0.3113, 0.8228], ["O", 0.2198, 0.5293, 0.6572], ["Be", 0.3314, 0.7557, 0.5609], ["O", 0.2928, 0.7937, 0.507], ["O", 0.7859, 0.8529, 0.8014], ["Be", 0.5112, 0.1561, 0.5887], ["O", 0.4944, 0.5746, 0.8995], ["O", 0.3038, 0.769, 0.9143], ["Be", 0.2401, 0.7686, 0.867], ["O", 0.0521, 0.4936, 0.7315], ["O", 0.6883, 0.6391, 0.6762], ["O", 0.399, 0.947, 0.7518], ["O", 0.5909, 0.2652, 0.6962], ["O", 0.0679, 0.6791, 0.5913], ["O", 0.7045, 0.7045, 0.5022]]}, "structure_after_r2scan": {"lattice_angstrom": [[10.88, 0.0, 0.0], [0.0, 10.88, 0.0], [0.0, 0.0, 29.514]], "sites_fractional": [["Si", 0.9671, 0.978, 0.4598], ["Si", 0.2675, 0.2635, 0.4562], ["Si", 0.0243, 0.5217, 0.4622], ["Si", 0.2261, 0.7328, 0.4606], ["Si", 0.5248, 0.0353, 0.4548], ["Si", 0.7354, 0.2322, 0.4622], ["Si", 0.4707, 0.4785, 0.4655], ["Si", 0.7661, 0.7701, 0.4586], ["Si", 0.1235, 0.3775, 0.4151], ["Si", 0.3767, 0.1292, 0.41], ["Si", 0.1196, 0.8763, 0.4163], ["Si", 0.3725, 0.624, 0.4171], ["Si", 0.6264, 0.3813, 0.4199], ["Si", 0.8701, 0.1249, 0.4142], ["Si", 0.6263, 0.8795, 0.4136], ["Si", 0.8775, 0.6256, 0.4165], ["Si", 0.9991, 0.2493, 0.3693], ["Si", 0.2486, 0.9979, 0.3688], ["Si", 0.0003, 0.7495, 0.3686], ["Si", 0.2501, 0.5007, 0.3684], ["Si", 0.5047, 0.2588, 0.3683], ["Si", 0.7508, 0.0003, 0.3668], ["Si", 0.4992, 0.7496, 0.3699], ["Si", 0.7504, 0.5003, 0.3705], ["Si", 0.125, 0.125, 0.3225], ["Si", 0.375, 0.375, 0.3225], ["Si", 0.125, 0.625, 0.3225], ["Si", 0.375, 0.875, 0.3225], ["Si", 0.625, 0.125, 0.3225], ["Si", 0.875, 0.375, 0.3225], ["Si", 0.625, 0.625, 0.3225], ["Si", 0.875, 0.875, 0.3225], ["Si", 0.0, 0.0, 0.2765], ["Si", 0.25, 0.25, 0.2765], ["Si", 0.0, 0.5, 0.2765], ["Si", 0.25, 0.75, 0.2765], ["Si", 0.5, 0.0, 0.2765], ["Si", 0.75, 0.25, 0.2765], ["Si", 0.5, 0.5, 0.2765], ["Si", 0.75, 0.75, 0.2765], ["Si", 0.125, 0.375, 0.2304], ["Si", 0.375, 0.125, 0.2304], ["Si", 0.125, 0.875, 0.2304], ["Si", 0.375, 0.625, 0.2304], ["Si", 0.625, 0.375, 0.2304], ["Si", 0.875, 0.125, 0.2304], ["Si", 0.625, 0.875, 0.2304], ["Si", 0.875, 0.625, 0.2304], ["Si", 0.0, 0.25, 0.1843], ["Si", 0.25, 0.0, 0.1843], ["Si", 0.0, 0.75, 0.1843], ["Si", 0.25, 0.5, 0.1843], ["Si", 0.5, 0.25, 0.1843], ["Si", 0.75, 0.0, 0.1843], ["Si", 0.5, 0.75, 0.1843], ["Si", 0.75, 0.5, 0.1843], ["Si", 0.125, 0.125, 0.1382], ["Si", 0.375, 0.375, 0.1382], ["Si", 0.125, 0.625, 0.1382], ["Si", 0.375, 0.875, 0.1382], ["Si", 0.625, 0.125, 0.1382], ["Si", 0.875, 0.375, 0.1382], ["Si", 0.625, 0.625, 0.1382], ["Si", 0.875, 0.875, 0.1382], ["Si", 0.9996, 0.0025, 0.0918], ["Si", 0.2423, 0.2556, 0.0925], ["Si", 0.0006, 0.5028, 0.0902], ["Si", 0.2475, 0.7488, 0.0924], ["Si", 0.504, 0.9998, 0.0935], ["Si", 0.7487, 0.2455, 0.0908], ["Si", 0.5087, 0.4928, 0.0923], ["Si", 0.7532, 0.7447, 0.0915], ["Si", 0.1235, 0.38, 0.0414], ["Si", 0.3721, 0.1266, 0.0524], ["Si", 0.1178, 0.872, 0.046], ["Si", 0.3797, 0.6198, 0.0505], ["Si", 0.6254, 0.3645, 0.0418], ["Si", 0.8751, 0.1235, 0.0433], ["Si", 0.6321, 0.8762, 0.047], ["Si", 0.873, 0.6213, 0.0419], ["Si", 0.9753, 0.2714, 0.9972], ["Si", 0.2698, 0.983, 0.0085], ["Si", 0.9814, 0.7669, 0.9966], ["Si", 0.2846, 0.4827, 0.0004], ["Si", 0.4682, 0.2558, 0.0004], ["Si", 0.7735, 0.9728, 0.9978], ["Si", 0.4808, 0.7699, 0.008], ["Si", 0.7642, 0.476, 0.9956], ["Be", 0.4026, 0.8535, 0.9344], ["Be", 0.0283, 0.9648, 0.854], ["O", 0.3941, 0.2737, 0.7493], ["Be", 0.6215, 0.2686, 0.6518], ["Be", 0.1684, 0.8086, 0.8009], ["Be", 0.9756, 0.6101, 0.7047], ["Be", 0.5126, 0.8794, 0.5901], ["Be", 0.7679, 0.0639, 0.8994], ["O", 0.2147, 0.2276, 0.8101], ["Be", 0.8853, 0.3131, 0.5466], ["Be", 0.0207, 0.9496, 0.7644], ["Be", 0.6836, 0.383, 0.6001], ["Be", 0.2666, 0.9213, 0.7203], ["O", 0.1719, 0.219, 0.6344], ["O", 0.0632, 0.8244, 0.8403], ["O", 0.7519, 0.427, 0.8253], ["Be", 0.3609, 0.0998, 0.9283], ["O", 0.8229, 0.3888, 0.5855], ["Be", 0.0231, 0.6902, 0.8529], ["O", 0.912, 0.0474, 0.6598], ["O", 0.8913, 0.539, 0.6655], ["O", 0.2695, 0.5695, 0.9552], ["Be", 0.5318, 0.2142, 0.7475], ["Be", 0.1257, 0.0966, 0.9327], ["Be", 0.5713, 0.0659, 0.9305], ["O", 0.4756, 0.0141, 0.5966], ["Be", 0.7814, 0.566, 0.7097], ["O", 0.5284, 0.4763, 0.7763], ["Be", 0.5386, 0.6125, 0.7852], ["Be", 0.9287, 0.7507, 0.5843], ["O", 0.4232, 0.0903, 0.827], ["O", 0.172, 0.2395, 0.7199], ["Be", 0.0465, 0.2691, 0.6087], ["Hf", 0.6811, 0.2574, 0.8515], ["O", 0.727, 0.363, 0.6574], ["Be", 0.6578, 0.4122, 0.7808], ["Be", 0.6445, 0.8086, 0.8097], ["Be", 0.7108, 0.1428, 0.76], ["Be", 0.7553, 0.6425, 0.8458], ["O", 0.3645, 0.156, 0.6656], ["O", 0.2906, 0.1812, 0.8937], ["O", 0.9931, 0.4696, 0.5131], ["Be", 0.3524, 0.5133, 0.6681], ["O", 0.7931, 0.1945, 0.7185], ["O", 0.9817, 0.0246, 0.807], ["O", 0.7773, 0.1053, 0.8049], ["Be", 0.8894, 0.1751, 0.68], ["O", 0.8234, 0.9424, 0.8753], ["Be", 0.5785, 0.5793, 0.6516], ["Be", 0.411, 0.8605, 0.5096], ["Be", 0.8676, 0.9461, 0.6257], ["Be", 0.2559, 0.2423, 0.7619], ["O", 0.4348, 0.6995, 0.7643], ["O", 0.2413, 0.0467, 0.9591], ["Be", 0.8203, 0.9706, 0.8205], ["Be", 0.4411, 0.4378, 0.8831], ["O", 0.8085, 0.6752, 0.5896], ["O", 0.2715, 0.4169, 0.5481], ["O", 0.1493, 0.8924, 0.7557], ["Be", 0.0949, 0.1455, 0.5332], ["Be", 0.1804, 0.4995, 0.8579], ["Be", 0.5144, 0.9522, 0.7225], ["O", 0.455, 0.6062, 0.6748], ["O", 0.1702, 0.6723, 0.7703], ["Be", 0.8039, 0.6233, 0.638], ["Be", 0.5042, 0.0072, 0.8601], ["O", 0.8691, 0.6488, 0.7428], ["O", 0.5394, 0.339, 0.8739], ["Hf", 0.2867, 0.0289, 0.614], ["O", 0.2873, 0.7772, 0.6995], ["O", 0.2144, 0.2105, 0.5056], ["O", 0.6237, 0.0876, 0.8796], ["Be", 0.4086, 0.8287, 0.7939], ["Be", 0.6136, 0.6183, 0.922], ["Be", 0.2212, 0.3037, 0.8868], ["Be", 0.2928, 0.2791, 0.5429], ["O", 0.8726, 0.867, 0.9788], ["Be", 0.8619, 0.3955, 0.6381], ["O", 0.0353, 0.1989, 0.9542], ["Be", 0.2149, 0.1445, 0.6826], ["O", 0.2128, 0.9983, 0.6776], ["Be", 0.0282, 0.973, 0.557], ["Be", 0.7307, 0.3244, 0.7089], ["Be", 0.4401, 0.7341, 0.7046], ["O", 0.0582, 0.7234, 0.6885], ["O", 0.6262, 0.1321, 0.4751], ["Be", 0.3927, 0.6398, 0.929], ["O", 0.0057, 0.2352, 0.5602], ["O", 0.4483, 0.9835, 0.4968], ["O", 0.6026, 0.5184, 0.6031], ["O", 0.4834, 0.5358, 0.5183], ["O", 0.9578, 0.2909, 0.6581], ["Be", 0.3105, 0.1617, 0.8417], ["O", 0.3759, 0.8786, 0.9917], ["O", 0.5468, 0.8366, 0.6969], ["Be", 0.4753, 0.0178, 0.7872], ["O", 0.1481, 0.633, 0.8756], ["O", 0.9028, 0.6203, 0.8373], ["Be", 0.3161, 0.2615, 0.6299], ["O", 0.6907, 0.538, 0.9552], ["O", 0.2908, 0.6235, 0.5747], ["Hf", 0.1173, 0.5225, 0.5596], ["O", 0.2933, 0.424, 0.8739], ["Hf", 0.1249, 0.3855, 0.6786], ["O", 0.6008, 0.7891, 0.6128], ["O", 0.3802, 0.3569, 0.4727], ["Be", 0.1507, 0.5209, 0.768], ["O", 0.0795, 0.3025, 0.8779], ["O", 0.5043, 0.7335, 0.9541], ["O", 0.4494, 0.9763, 0.9117], ["O", 0.293, 0.4921, 0.7556], ["Hf", 0.6297, 0.6668, 0.5619], ["Be", 0.9842, 0.2002, 0.8982], ["O", 0.8724, 0.3741, 0.9806], ["O", 0.8698, 0.8703, 0.4759], ["O", 0.7157, 0.7075, 0.8923], ["O", 0.2883, 0.8435, 0.603], ["O", 0.015, 0.0334, 0.508], ["O", 0.6461, 0.6661, 0.8105], ["O", 0.0544, 0.0556, 0.8916], ["O", 0.6314, 0.2652, 0.7817], ["Hf", 0.1882, 0.7176, 0.6405], ["O", 0.0568, 0.7156, 0.954], ["O", 0.7586, 0.4427, 0.7396], ["Be", 0.8669, 0.942, 0.6923], ["O", 0.8049, 0.2806, 0.5055], ["Be", 0.1498, 0.7607, 0.7276], ["O", 0.1013, 0.4639, 0.814], ["O", 0.5304, 0.894, 0.8181], ["O", 0.5963, 0.2516, 0.602], ["Be", 0.3088, 0.632, 0.7622], ["O", 0.9588, 0.2857, 0.7986], ["O", 0.8353, 0.1934, 0.89], ["O", 0.4717, 0.7896, 0.549], ["O", 0.1479, 0.0393, 0.5705], ["O", 0.1322, 0.624, 0.4813], ["Hf", 0.9071, 0.4711, 0.7918], ["O", 0.3605, 0.2098, 0.5812], ["Be", 0.1749, 0.6656, 0.9321], ["Be", 0.8486, 0.7877, 0.7589], ["O", 0.5738, 0.067, 0.7484], ["O", 0.4846, 0.1639, 0.9562], ["O", 0.0812, 0.4198, 0.6107], ["O", 0.296, 0.8068, 0.825], ["O", 0.3744, 0.3678, 0.9846], ["Be", 0.3667, 0.5205, 0.5496], ["O", 0.7857, 0.8692, 0.6594], ["O", 0.9179, 0.8968, 0.7358], ["Be", 0.4174, 0.2701, 0.6926], ["O", 0.9352, 0.8944, 0.5837], ["Be", 0.7779, 0.8271, 0.8965], ["O", 0.3471, 0.3738, 0.6627], ["Be", 0.6582, 0.7999, 0.6629], ["Be", 0.4086, 0.4141, 0.7639], ["Be", 0.9132, 0.1531, 0.8023], ["O", 0.7054, 0.0228, 0.9514], ["Be", 0.0896, 0.305, 0.8243], ["O", 0.2172, 0.5516, 0.6638], ["Be", 0.3252, 0.7568, 0.5606], ["O", 0.2829, 0.7956, 0.5071], ["O", 0.7728, 0.8511, 0.7968], ["Be", 0.4975, 0.1569, 0.5891], ["O", 0.485, 0.5654, 0.9008], ["O", 0.3028, 0.761, 0.9149], ["Be", 0.247, 0.7503, 0.8677], ["O", 0.0446, 0.4879, 0.7304], ["O", 0.6941, 0.6409, 0.6738], ["O", 0.3893, 0.9418, 0.7516], ["O", 0.5622, 0.2671, 0.6978], ["O", 0.0566, 0.6837, 0.5898], ["O", 0.7009, 0.7079, 0.5022]]}, "definitions": "The barrier for holes is the channel's valence edge less the insulator's, and that for electrons is the insulator's conduction edge less the channel's. By our own rule, the glass's valence edge passes over one filled level for every 20 anions, which in oxides usually puts it 0.2 to 0.7 eV under the highest, and with nitrogen can put it further. Its conduction edge passes over up to as many empty levels that are spread over fewer than ten atoms.", "run_times": ["r²SCAN and HSE06 on the channel's crystal in our DFT code (8 atoms): 26 s on 16 vCPUs (Intel Xeon).", "melt, quench and vibrations of the glass with PET-MAD, 6 runs (141 atoms): 4,063 to 6,472 s each on 4 vCPUs (AMD EPYC).", "r²SCAN relaxation of the glass in our DFT code, 6 runs (141 atoms): 141 to 442 s each on 16 vCPUs (AMD EPYC, Intel Xeon).", "levels of the glass in our DFT code, once with HSE06 and twice with dielectric-dependent PBE0, 6 runs (141 atoms): 190 to 374 s each on 16 vCPUs (AMD EPYC).", "melt and quench of the insulator on the channel with PET-MAD, 10 runs (259 atoms): 1,436 to 1,662 s each on 16 vCPUs (AMD EPYC).", "r²SCAN relaxation of the stack in our DFT code, 10 runs (259 atoms): 116 to 471 s each on 16 vCPUs (AMD EPYC, Intel Xeon)."]}